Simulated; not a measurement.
{"fragment": "Co(CO)3(NO)", "formula": "CoC3NO4", "covered_by": "H*, 9 in the cell, or 8.1 a nm²", "face": "CoSi₂(111)", "about": "Part of a network of reactions for the thermal atomic layer deposition of CoSi2 on itself. The slab was cut from the crystal at rev-vdW-DF2's lattice (a = 5.349 Å), and is 10.7 Å thick, with its lowest 50% of atoms held and Si outermost. In rev-vdW-DF2 it had the lowest surface energy of 18 endings of 9 low-index faces that aren't polar, each in its smallest cell, at chemical potentials midway between those of the film's equilibria with its two neighbouring solids. In rev-vdW-DF2's tests of this slab with Cl, CO and an adatom, a finer k-mesh than the energies' moved an energy of adsorption by up to 0.02 eV (1.6%), a wider cell (where the site was the same) by 0.01 eV (1.2%), and more held layers by 0.09 eV (7.5%), where the percentages are of those energies' mean size.", "method": "Plane-wave PAW DFT in our DFT code. rev-vdW-DF2 made the structures and vibrations, from starts that learned potentials proposed, and r²SCAN+rVV10, optB88-vdW and RPBE are single points on those structures. optB88-vdW is close kin to rev-vdW-DF2, so their agreement shows little. RPBE has no dispersion, so it binds large fragments too weakly, to the slab and to each other. A star marks what is adsorbed. Energies are electronic, with no zero-point energy unless they say so. PET-MAD ran with D3 dispersion. The slab is Co36Si72, with its lowest 54 atoms held, in a cell of 1.12 nm² by 30 Å, with a dipole correction. Its k-mesh is 2×2 shifted for structures and 3×3 shifted for energies, which are extrapolated from a Gaussian smearing of 0.2 eV. Each energy had a search for lower electronic states. rev-vdW-DF2's also tested for a magnet, and the other methods have spin only where it found one. In a bond or a structure the slab's atoms are marked (s) and the layer's (l), and z is from the slab's highest atom under the layer alone. Atoms count as bonded within 1.22 times the sum of their covalent radii plus 0.1 Å, and hollows of different stacking aren't told apart. Wavenumbers are with the slab held still, so by the reduced mass the stretch of a bond to one of its atoms is too low, by up to about half where that atom is much the lighter. The layer is held still too, so the stretch of a heavy atom's bond to one of its light atoms can be several times too low. The layer's copies are spectators, and whatever the equation names is added to them. Every structure has that same count, which stay whole on the slab but are arranged anew, and its energy is taken against the layer alone, as its own search arranged it, which needn't be the lowest way. What is added can squeeze the spectators into the rest of a small cell, which can cost more than on a wide face at this coverage. Only a metal atom that is added, bare or in a complex, may bond to spectators, and not if one of its ligands is their like. Any other bond to one counts as another species, and so as another step. Whether such a layer would form, or last at a process's temperature, isn't tested here.", "the_layer_alone_in_rev-vdW-DF2": {"copies_by_their_bonds": {"H to 1 Co and 1 Si": 8, "H to 1 Si": 1}}, "known_errors": ["Against 9 binding energies of H, O and small molecules on Ru, Rh and Ir, derived from measurements, the mean absolute error was 0.33 eV (29% of the mean size) in rev-vdW-DF2, 0.49 (43%) in r²SCAN+rVV10, 0.33 (29%) in optB88-vdW and 0.29 (25%) in RPBE. In rev-vdW-DF2, all of them were too strong. RPBE's error is mostly that of NH₃ and two alkanes, which it binds too weakly or not at all. In rev-vdW-DF2, 7 differences between them of over 0.2 eV (0.61 on average) were 25% off, and 100% had the right sign. So rev-vdW-DF2 missed our pass mark (0.2 eV and 25%, with differences under 50% off and 85% right in sign). Trends between faces are barely tested. No measured case had a halogen, a precursor or a large ligand, or was on Mo or a compound.", "In all 26 whole reactions that were checked against tabulated enthalpies (of metal halides, carbonyls and RuO₄), all four methods put the way from the gaseous precursor to the film too far uphill, by a mean 1.6 to 1.9 eV a molecule (47% to 57% of the mean size). Their spread doesn't show this error, and how it's shared among the steps is unknown.", "That check is of clean faces. Among spectators only two values were checked, water's binding among O on Ru and CO's barrier to burning among O on Rh (with 0.44 of a layer, against the measured 0.5), and the mean absolute error was 0.18 eV (20% of the mean size) in rev-vdW-DF2, 0.33 (37%) in r²SCAN+rVV10, 0.18 (21%) in optB88-vdW and 0.27 (30%) in RPBE. These are too few for a pass.", "A lower arrangement may exist. A fragment that is no step's reactant has seldom had such a start.", "Of 161 random states and tops on covered faces, a search twice as long from another seed found one lower by over 0.1 eV for 29 (18%), by 1.12 eV at most, and only a higher one for 25. It found one for 1 of the 2 that had none.", "In 14 random cases with no spin in the narrower cells, VASP's r²SCAN+rVV10 gave the saddles' heights over their two ends within 0.008 eV of this program's on average (1.0% of their mean size), and 0.04 eV at worst."], "search": "The learned potential PET-MAD relaxed 56 starts, and then 32 changes to the lowest. The starts brought the free molecule down onto the layer or into a hole in it, or took its poses from the clean face, so a lower form may lie behind a barrier. Another learned potential relaxed the lowest again. DFT relaxed 6 of the proposed structures.", "reaction": "Co(CO)3(NO)(g) → Co(CO)3(NO)*", "its_energy_eV": {"covered": {"rev-vdW-DF2": -0.41, "r²SCAN+rVV10": -0.48, "optB88-vdW": -0.55, "RPBE": 0.21, "range": "0.76 eV, 184% of their mean size (0.14 eV without RPBE)", "signs": "differ, but only by RPBE's"}, "clean": {"rev-vdW-DF2": -0.39, "r²SCAN+rVV10": -0.46, "optB88-vdW": -0.52, "RPBE": 0.21}}, "rise_from_the_clean_face_eV": {"rev-vdW-DF2": -0.02, "r²SCAN+rVV10": -0.02, "optB88-vdW": -0.03, "RPBE": 0.0, "range": "0.03 eV, of values near zero (0.01 eV without RPBE)", "signs": "too near zero to tell"}, "in_rev-vdW-DF2": {"bonded": "it lies clear of the slab", "bonded_on_the_clean_face": "no bond to the slab", "bonds_to_the_slab_Å": "none, and the nearest contact is 3.33 Å", "own_bonds_Å": {"Co1–C2": 1.8, "C2–O3": 1.15, "Co1–C4": 1.8, "C4–O5": 1.15, "Co1–C6": 1.79, "C6–O7": 1.15, "Co1–N8": 1.65, "N8–O9": 1.16}, "bader_charge_e": -0.05, "bader_charges_e": {"Co1": 0.75, "C2": 0.94, "O3": -1.12, "C4": 0.94, "O5": -1.12, "C6": 0.95, "O7": -1.1, "N8": 0.1, "O9": -0.39}, "work_function_eV": {"the_layer_alone": 4.48, "with_it": 4.43}, "wavenumbers_cm-1": "16 18 21 35 38 41 66 75 85 90 95 300 301 325 436 478 484 495 511 515 592 596 630 1828 2001 2019 2069", "to_the_nearest_spectators_Å": ["O5–H(l) 2.73", "O9–H(l) 2.86", "O3–H(l) 2.88"], "structure_Å": "Co1 0.00 0.00 3.76; C2 1.40 -1.01 3.27; O3 2.30 -1.67 2.98; C4 0.55 1.66 3.34; O5 0.89 2.73 3.10; C6 0.18 0.01 5.54; O7 0.27 0.02 6.69; N8 -1.51 -0.44 3.24; O9 -2.58 -0.73 2.90; H(l) 0.84 4.01 0.69; H(l) -2.90 -2.54 0.71; H(l) 4.02 -1.44 0.69"}, "run_times": ["a search for a fragment's layers with the learned potential PET-MAD (134 atoms): 1,707 s on 16 vCPUs (AMD EPYC).", "anneals by molecular dynamics, and relaxations with a learned potential, and not DFT (117 atoms): 96 s on one shared H100.", "relaxations with a learned potential, and not DFT, 2 runs (117 to 126 atoms): 1 s each on one shared H100.", "rev-vdW-DF2 relaxation of a slab in our DFT code, 11 runs (117 to 126 atoms): 57 to 497 s each on 16 vCPUs (AMD EPYC, Intel Xeon).", "rev-vdW-DF2 single point on a slab in our DFT code, with a search for lower electronic states, 6 runs (117 to 126 atoms): 32 to 771 s each on 16 vCPUs (AMD EPYC, Intel Xeon).", "a search for a fragment's poses with the learned potential PET-MAD (117 atoms): 1,436 s on 16 vCPUs (AMD EPYC).", "a search for a fragment's poses among spectators with the learned potential PET-MAD (126 atoms): 591 s on 16 vCPUs (Intel Xeon).", "r²SCAN+rVV10 single point on a slab in our DFT code, with a search for lower electronic states, 3 runs (117 to 126 atoms): 235 to 482 s each on 16 vCPUs (AMD EPYC, Intel Xeon).", "optB88-vdW single point on a slab in our DFT code, with a search for lower electronic states, 3 runs (117 to 126 atoms): 57 to 124 s each on 16 vCPUs (AMD EPYC, Intel Xeon).", "RPBE single point on a slab in our DFT code, with a search for lower electronic states, 3 runs (117 to 126 atoms): 40 to 104 s each on 16 vCPUs (AMD EPYC, Intel Xeon).", "rev-vdW-DF2 force constants of an adsorbate by finite differences in our DFT code, 2 runs (126 atoms): 414 to 474 s each on 16 vCPUs (AMD EPYC)."]}